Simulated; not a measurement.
{"formula": "Y3Ru2Rh", "space_group": "P4/mmm", "property": "orbital make-up of the electronic states", "method": {"name": "r²SCAN, with Löwdin's projections of the states", "program": "our DFT code", "known_error": "In our tests on 61 crystals, our DFT code and VASP agreed within 0.05 eV on a centre and 1 point on a share nine times in ten, but another choice of orbitals often changes a share by 10 to 60% of itself, and typically moves a centre by 0.1 eV, or by 0.3 for an early metal's d and 0.7 for a metal's p."}, "notes": ["Our DFT code projects the states on free atoms' orbitals, made orthogonal by Löwdin's method, and our own script averages over energy, so counts and shares are approximate.", "A shell's centre is the mean energy of the middle 80% of its filled states, over all its element's atoms, and its marks are the means around their 10% and 90% points. Its count includes its share of the bonds, so a formally empty shell has one too.", "Energies are from the Fermi level, and states are counted down to −12 eV, or −17 for Y 4d. A shell may have gaps between its marks, so its centre is a mean and needn't be a level. Weight in a distant band can pull a mark far out, and the centre too.", "Densities of states are of both spins, and are converged to about 5%, except beside narrow peaks and in dips. Those at the Fermi level are averaged over about 0.1 eV, so beside a steep edge they take in its tail.", "The rest of the states lies in shells that aren't named, such as most elements' outer s, or in no orbital, as between the atoms. Most metals' empty p shells aren't projected on, so their neighbours' counts and shares take in part of that weight.", "The d shell of Y is wide enough to take in part of the neighbours' states, so its weight in the filled states and at the Fermi level can be too high."], "structure": {"cell": {"a": 3.403, "c": 10.167}, "sites": [["Y", "1a", 0, 0, 0], ["Y", "2g", 0, 0, 0.3304], ["Ru", "2h", 0.5, 0.5, 0.1683], ["Rh", "1d", 0.5, 0.5, 0.5]], "relaxed_in": "r²SCAN", "starting_structure": "a calculated one from the Alexandria database"}, "values": {"filled_shells": {"Y 4d": {"electrons_per_atom": 2.0, "centre_eV": -1.95, "lower_mark_eV": -3.2, "upper_mark_eV": -0.5}, "Ru 4d": {"electrons_per_atom": 7.5, "centre_eV": -1.44, "lower_mark_eV": -2.6, "upper_mark_eV": -0.5}, "Rh 4d": {"electrons_per_atom": 8.5, "centre_eV": -2.2, "lower_mark_eV": -3.2, "upper_mark_eV": -1.1}}, "states_at_the_fermi_level_per_eV_per_atom": 0.5, "mean_states_per_eV_per_atom_in_ranges_from_the_fermi_level": {"−1.5 to 0 eV": 1.46, "−0.3 to 0 eV": 0.62, "0 to 0.3 eV": 0.5, "0 to 1.5 eV": 0.39}, "shares_at_the_fermi_level_percent": {"Y 4d": 34, "Ru 4d": 31, "Rh 4d": 11, "the rest": 23}, "states_at_the_fermi_level_per_eV_per_atom_of_its_element": {"Y 4d": 0.35, "Ru 4d": 0.47, "Rh 4d": 0.34}}, "ground_state": {"method": "r²SCAN", "program": "our DFT code", "energy_above_hull_meV_per_atom": 12, "magnetic_order": "none"}, "notes_on_the_results": {"notes": ["Within 1.5 eV of the Fermi level the density of states, per eV and atom and averaged over about 0.1 eV, is highest (2.08) at the lower end of that range. Within 1.5 eV of the Fermi level it is lowest (0.23) at +0.70 eV."]}, "run_times": {"this_property": ["Our DFT code, r²SCAN single point with density of states (6 atoms, 400 k-points, 2,527-point k-mesh for the density of states): 31 s on 4 vCPUs (AMD EPYC)."]}}